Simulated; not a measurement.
{"formula": "BaCd2As2", "space_group": "P-3m1", "property": "point defect", "of": {"defect": "Cd on As's site"}, "method": {"name": "DD-RSH-CAM supercell at one k-point, with the atoms held where r²SCAN+rVV10 left them after a search in PBEsol, and corrected for its size", "program": "VASP 6.6.1, with our DFT code for the band gap and the permittivities, and pydefect 0.10.1 for the correction"}, "notes": ["Charges from +3 to −3 were calculated, in a supercell of 50 atoms whose images lie 11.0 Å apart. There, at one mean-value k-point, away from Γ, VASP relaxed 24 defect structures with PBEsol, and then, with r²SCAN+rVV10, the best at each charge that the defect held. A relaxation stops, often at its first step in the second functional, once it is predicted to gain under 4 meV more in the first or 8 meV in the second, and that gain is counted. One that runs out of steps may have up to 50 meV left. The size correction (after Kumagai and Oba) uses a static permittivity of 19 to 23 by axis."], "caution": "Some of these results are doubtful; see the notes after them.", "structure": {"cell": {"a": 4.521, "c": 7.688}, "sites": [["Ba", "1a", 0, 0, 0], ["Cd", "2d", "1/3", "2/3", 0.3708], ["As", "2d", "1/3", "2/3", 0.7367]], "relaxed_in": "r²SCAN+rVV10", "starting_structure": "a calculated one from the Materials Project"}, "values": {"host_band_gap_eV": 1.04, "stable_charges": [3, 2, 1, 0, -1], "further_charges_may_be_stable": true, "transition_levels": [{"charges": "+3/+2", "above_valence_band_eV": 0.13, "below_conduction_band_eV": 0.91}, {"charges": "+2/+1", "above_valence_band_eV": 0.38, "below_conduction_band_eV": 0.66}, {"charges": "+1/0", "above_valence_band_eV": 0.54, "below_conduction_band_eV": 0.49}, {"charges": "0/-1", "above_valence_band_eV": 0.93, "below_conduction_band_eV": 0.11}]}, "ground_state": {"method": "r²SCAN+rVV10", "program": "our DFT code", "energy_above_hull_meV_per_atom": 0, "magnetic_order": "none"}, "notes_on_the_results": {"notes": ["VASP then ran DD-RSH-CAM on seven of the defect's structures and on the perfect cell, with the atoms held. Those are the states that were stable in r²SCAN or might become so, and the hybrid hasn't tested any other charge. The valence-band top is the perfect cell's highest level, moved by r²SCAN's step from its k-point to the true top, and the gap of 1.0 eV is DD-RSH-CAM's by our DFT code. DD-RSH-CAM's share of exact exchange falls from 100% at short range to 8% at long range, which is the inverse of the crystal's electronic permittivity, and is half way between at 0.4 Å.", "As the Fermi level rises through the gap, the defect's charge goes from +3 to +2, then +1, then 0, then −1. (+3/+2) lies 0.13 eV above the valence-band top and 0.91 eV below the conduction-band bottom. (+2/+1) lies 0.38 eV above the valence-band top and 0.66 eV below the conduction-band bottom. (+1/0) lies 0.54 eV above the valence-band top and 0.49 eV below the conduction-band bottom. (0/−1) lies 0.93 eV above the valence-band top and 0.11 eV below the conduction-band bottom.", "Counting from the valence-band top, the study from r²SCAN+rVV10's energies, in HSE06's gap of 1.0 eV, has (+3/+2) at 0.01 eV; (+2/+1) at 0.26 eV; (+1/0) at 0.49 eV; (0/−1) at 0.76 eV. That puts (+3/+2) 0.97 eV, (+2/+1) 0.73 eV, (+1/0) 0.49 eV and (0/−1) 0.23 eV below HSE06's conduction-band bottom. Not all of that study's levels are settled.", "At a charge of −1, it has 4 Cd at 2.72 to 2.82 Å and 3 Ba at 3.35 to 3.38 Å, where As had 4 Cd at 2.74 to 2.81 Å and 3 Ba at 3.30 Å. At a charge of 0, with three unpaired electrons, it has 4 Cd at 2.80 to 2.83 Å and 3 Ba at 3.37 Å, where As had 4 Cd at 2.74 to 2.81 Å and 3 Ba at 3.30 Å. At a charge of +1, it has 4 Cd at 2.76 to 2.95 Å and 3 Ba at 3.43 to 3.55 Å, where As had 4 Cd at 2.74 to 2.81 Å and 3 Ba at 3.30 Å. At a charge of +2, with one unpaired electron and 32% of the atoms' spin on one Cd and one As, it has 4 Cd at 2.83 to 2.98 Å and 3 Ba at 3.52 to 3.59 Å, where As had 4 Cd at 2.74 to 2.81 Å and 3 Ba at 3.30 Å, and lies 0.3 Å off the site. At a charge of +3, it has 4 Cd at 2.85 to 3.02 Å and 3 Ba at 3.69 to 3.71 Å, where As had 4 Cd at 2.74 to 2.81 Å and 3 Ba at 3.30 Å, and lies 0.4 Å off the site.", "That near the valence-band top, and at so high a charge, (+3/+2) may not lie in the gap at all, given the error of the correction for the cell's size. Not every starting structure settled in the search for a distortion that traps a hole at a charge of −3, so a lower state at a charge of −2 may have been missed.", "No charge more positive than +3 was calculated, though it may reach one, so a level may be missing. Each charge's spin was chosen at a k-point that splits degenerate levels, and in PBEsol unless another came close there, so a higher one may be the true one. Only the nearest neighbours are listed, so longer bonds may be left out.", "In r²SCAN another spin lay about as low at a charge of +1, 0 and −1. The hybrid wasn't run with that spin, so such a charge may be more stable than it seems here.", "The charge +1 is stable by only 0.08 eV, which is within this method's error, so it may not be stable at all. The level (0/−1) lies so near the conduction-band bottom that the charge −1 may not be stable.", "The remaining notes are on the crystal's structure and ground state.", "Learned potentials relaxed some other structures of this formula and put them higher, and DFT didn't calculate them, so one may still be lower.", "At its size, the gap in r²SCAN+rVV10 is typically 20 to 40% too narrow, by our tests, and can be under half the real one."], "on_the_method": {"known_error": "This sort of defect wasn't checked systematically, but donors' levels deeper than 0.1 eV were 0.4 eV from measured ones on average, and anion vacancies' 0.2 eV."}}, "run_times": {"this_property": ["Our DFT code, r²SCAN DFPT permittivity and Born charges with their ground state (5 atoms, 320 k-points, 845-point k-mesh for the density and further k-points of its own for the field's response): 3.6 min on 4 vCPUs (Intel Xeon Platinum 8259CL).", "Our DFT code, RPA@r²SCAN dielectric matrix at one q-point with its ground state (5 atoms, 4 k-points, 1,221 empty bands, 150 eV screening cutoff): 11 s on 16 vCPUs (Intel Xeon).", "Our DFT code, DD-RSH-CAM single point (5 atoms, 144 k-points): 42 s on 16 vCPUs (Intel Xeon).", "Our DFT code, DD-RSH-CAM's screened stand-in single point with band energies (5 atoms, 144 k-points, bands at 2 k-points): 62 s on 16 vCPUs (Intel Xeon).", "Our DFT code, r²SCAN single point, 2 runs (5 atoms): 4 s (75 k-points) and 6 s (320 k-points) on 4 vCPUs (AMD EPYC).", "Our DFT code, r²SCAN single point with band energies, 5 runs (5 atoms, 196 k-points): from 5 s (bands at 6 k-points) to 11 s (bands at 118 k-points) on 4 vCPUs (AMD EPYC), summing to 35 s.", "Our DFT code, HSE06 single point with band energies (5 atoms, 144 k-points, bands at 1 k-point): 22 s on 16 vCPUs (AMD EPYC).", "Our DFT code, r²SCAN single point with band energies (5 atoms, 196 k-points, bands at 4 k-points): 13 s on 4 vCPUs (Intel Xeon).", "Our DFT code, r²SCAN DFPT Γ-point phonons, permittivity and Born charges with their ground state (5 atoms, 320 k-points, 845-point k-mesh for the density and further k-points of its own for the field's response): 42 s on 16 vCPUs (AMD EPYC).", "pydefect, finite-size charge corrections, 34 runs: 2 to 3 s each on 4 vCPUs, summing to 77 s.", "Its runs, timed or not, include those on the perfect crystal, and the semilocal search for the defect's structures."]}}